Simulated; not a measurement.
{"material": "amorphous Si₃₉Ge₂₅S₃₆", "family": "selector and phase-change alloys", "design": {"base": "Ge", "second": "Si", "second_percent": 39, "third": "S", "third_percent": 36, "fourth": null, "fourth_percent": 0}, "nominal_atomic_percent": {"Ge": 25.0, "S": 36.0, "Si": 39.0}, "method": "One cell of this glass, which learned potentials quenched from the melt and DFT then relaxed. One cell's values scatter about the glass's. The melts were cooled under a load, which was chosen to bring six trial glasses near their measured densities. So fast a quench leaves more disorder than a real glass has, and the composition may really crystallise or unmix. VASP then calculated the cells in r²SCAN+rVV10 at one k-point, without spin. A cell counts as relaxed if no force is over 0.15 eV/Å. A learned potential proposes how the ions follow a strain or a field, and directions in which it slides are pinned. That can leave one cell's modulus a fifth too high. The moduli are Voigt's averages, an upper bound. Neighbours are counted within 0.4 Å of the sum of their covalent radii but not across four-membered rings, and their means are over the atoms. The mean bond length averages each kind of bond's median. The formation energy is from the elements' crystals and molecules, whose runs had their own cutoff and k-meshes, with no correction. The electrons' responses are plain r²SCAN's. The spectrum is of independent electrons on a finer mesh, with the empty bands raised by HSE06's shift. Tauc's line is fitted where α is 100,000 to 400,000 per cm. The index is at 1550 nm, from that spectrum alone. The index leaves out the defects' absorption, below the Tauc gap or under 0.25 eV in r²SCAN. A nearly gapless cell's index can be a fifth from the others'.", "check_against_measurements": {"summary": "Against measurements on chalcogenide films and glasses, this method's mean error, and its root-mean-square error in a change, were: density 3% low and 4% (32 cases, and 1 with no value); Young's modulus 14% low and 20% (32 cases); index 7% high and 11% (18 cases); dielectric constant κ 4% high and 24% (8 cases, and 2 with no value); Tauc gap 22% low and 29% (27 cases). Over amorphous materials of all sorts, they were 1% high and 2% for 50 bond lengths, and 1% high and 13% for 53 coordination numbers. Between like materials the Tauc gap did no better than predicting no change. There were too few cases to judge dielectric constant κ. No formation energy or thermal conductivity was compared.", "properties": {"density": {"bar": "met", "least_change_taken_as_resolved": "10%"}, "Young's modulus": {"bar": "missed, with an error in a change of 20%, against a bar of 13% and 44% for predicting no change", "least_change_taken_as_resolved": "22%"}, "refractive index": {"bar": "missed, with an error in a change of 11%, against a bar of 3.5% and 22% for predicting no change", "least_change_taken_as_resolved": "13%"}, "mean bond length": {"bar": "missed, with an error in a change of 2.7% among films, against a bar of 2% and 22% for predicting no change", "least_change_taken_as_resolved": "4%"}, "mean coordination number": {"bar": "missed, with an error in a change of 13% (15% among films), against a bar of 10% and 69% for predicting no change", "least_change_taken_as_resolved": "17%"}}, "failed": {"Tauc gap, between like materials": "an error in a change of 29%, against a bar of 9% and 24% for predicting no change"}}, "atoms_in_the_cell": {"Ge": 25, "S": 36, "Si": 39}, "density_g_per_cm3": 3.046, "youngs_modulus_gpa": 59.451, "mean_coordination": 3.24, "mean_bond_length_angstrom": 2.321, "formation_energy_ev_per_atom": -0.169, "static_dielectric_constant": 13.465, "refractive_index": 3.143, "tauc_gap_ev": 1.231, "bulk_modulus_gpa": 41.08, "shear_modulus_gpa": 23.614, "electronic_dielectric_constant": 9.506, "hse06_gap_between_levels_at_gamma_ev": 0.648, "failures": [], "structure_from_the_learned_potential": {"cubic_cell_side_angstrom": 13.072, "positions_angstrom": {"Ge": [[10.164, 4.643, 1.407], [8.583, 4.91, 3.33], [7.56, 7.611, 12.536], [5.268, 6.539, 12.196], [2.256, 5.01, 10.069], [3.644, 8.14, 8.598], [8.146, 8.468, 10.267], [0.563, 2.077, 1.682], [11.618, 6.319, 6.563], [9.412, 12.094, 9.178], [5.064, 9.187, 6.787], [8.637, 6.342, 8.945], [6.137, 4.09, 6.196], [2.333, 10.083, 9.511], [7.917, 12.817, 2.197], [0.121, 0.694, 12.701], [4.749, 4.635, 2.905], [6.698, 3.301, 3.874], [9.505, 3.147, 7.407], [8.938, 9.411, 0.759], [7.143, 8.204, 6.062], [6.694, 0.201, 0.133], [3.198, 11.582, 11.327], [5.342, 10.103, 11.946], [10.734, 10.634, 12.51]], "S": [[2.805, 0.335, 10.036], [5.318, 10.22, 1.604], [3.695, 7.423, 0.491], [9.948, 10.939, 3.827], [10.488, 8.097, 1.99], [1.052, 4.726, 4.669], [8.77, 9.529, 6.933], [5.874, 0.28, 9.736], [4.4, 5.553, 5.232], [10.761, 7.185, 12.08], [9.556, 5.804, 5.407], [5.735, 4.376, 12.832], [4.754, 12.762, 3.93], [9.943, 2.865, 9.801], [1.974, 7.304, 7.251], [0.622, 8.607, 4.313], [6.314, 9.735, 9.479], [7.292, 11.34, 12.128], [2.508, 3.383, 11.608], [5.909, 11.795, 6.944], [4.476, 0.457, 0.459], [0.221, 2.264, 9.139], [9.07, 2.667, 0.899], [2.168, 11.545, 1.993], [3.553, 2.719, 3.651], [10.679, 2.595, 4.297], [3.846, 9.3, 4.91], [1.42, 12.789, 6.865], [12.611, 12.741, 4.15], [0.57, 8.542, 1.098], [7.926, 1.436, 7.289], [2.981, 2.884, 7.073], [1.136, 5.328, 1.505], [7.159, 6.693, 2.759], [12.03, 3.918, 11.854], [5.507, 4.349, 9.234]], "Si": [[0.985, 6.73, 11.058], [1.382, 1.686, 10.881], [11.638, 8.846, 9.234], [10.996, 6.617, 8.85], [7.494, 12.954, 5.883], [1.607, 6.925, 0.192], [7.007, 11.755, 8.86], [9.98, 10.056, 10.319], [12.553, 4.082, 0.879], [12.989, 4.375, 6.424], [0.013, 9.896, 12.607], [12.511, 0.278, 6.204], [6.655, 0.8, 3.885], [9.222, 11.334, 5.801], [11.961, 5.85, 10.906], [10.046, 8.75, 3.945], [11.767, 1.257, 2.982], [4.374, 6.062, 9.927], [10.894, 11.972, 7.233], [11.608, 2.47, 6.256], [11.886, 8.472, 5.471], [7.721, 8.495, 3.801], [8.677, 4.571, 10.59], [7.779, 5.932, 6.717], [10.825, 0.007, 12.49], [1.266, 10.698, 7.392], [4.221, 12.073, 1.982], [7.412, 10.427, 2.372], [1.975, 9.022, 5.905], [9.184, 5.786, 12.557], [6.589, 3.677, 11.001], [2.947, 3.942, 5.22], [1.418, 11.748, 12.996], [9.389, 0.886, 10.732], [12.108, 9.984, 7.289], [7.092, 1.344, 11.148], [9.986, 0.783, 1.48], [1.372, 3.79, 8.178], [0.52, 8.927, 10.511]]}}, "structure_relaxed_by_dft": {"cubic_cell_side_angstrom": 13.038, "positions_angstrom": {"Ge": [[10.139, 4.655, 1.421], [8.503, 4.881, 3.291], [7.534, 7.61, 12.454], [5.264, 6.5, 12.195], [2.284, 5.025, 9.977], [3.664, 8.136, 8.571], [8.104, 8.434, 10.189], [0.564, 2.079, 1.688], [11.612, 6.301, 6.549], [9.39, 12.079, 9.132], [5.078, 9.156, 6.753], [8.634, 6.301, 8.905], [6.089, 4.023, 6.226], [2.349, 10.047, 9.506], [7.899, 12.764, 2.189], [0.117, 0.721, 12.682], [4.702, 4.726, 2.882], [6.635, 3.341, 3.84], [9.434, 3.15, 7.362], [8.87, 9.356, 0.775], [7.159, 8.179, 6.062], [6.66, 0.205, 0.148], [3.204, 11.557, 11.337], [5.28, 10.022, 11.981], [10.654, 10.59, 12.491]], "S": [[2.715, 0.307, 9.979], [5.265, 10.198, 1.609], [3.716, 7.393, 0.551], [9.976, 10.936, 3.788], [10.458, 8.05, 1.978], [1.026, 4.646, 4.627], [8.81, 9.521, 6.905], [5.863, 0.338, 9.697], [4.352, 5.546, 5.245], [10.768, 7.185, 12.051], [9.563, 5.734, 5.41], [5.728, 4.337, 12.887], [4.781, 12.675, 3.938], [9.903, 2.871, 9.781], [2.003, 7.282, 7.192], [0.627, 8.605, 4.3], [6.28, 9.733, 9.445], [7.208, 11.302, 12.082], [2.527, 3.405, 11.553], [5.852, 11.755, 6.949], [4.439, 0.521, 0.491], [0.186, 2.295, 9.141], [9.075, 2.64, 0.861], [2.153, 11.49, 1.987], [3.571, 2.721, 3.618], [10.624, 2.554, 4.293], [3.864, 9.31, 4.87], [1.442, 12.764, 6.873], [12.691, 12.748, 4.118], [0.528, 8.494, 1.088], [7.803, 1.463, 7.239], [2.96, 2.808, 7.035], [1.235, 5.254, 1.425], [7.084, 6.7, 2.771], [12.018, 3.906, 11.831], [5.459, 4.258, 9.275]], "Si": [[1.007, 6.736, 11.021], [1.391, 1.713, 10.857], [11.608, 8.83, 9.204], [11.008, 6.591, 8.841], [7.455, 12.928, 5.849], [1.636, 6.92, 0.186], [6.975, 11.739, 8.856], [9.93, 10.026, 10.271], [12.516, 4.104, 0.895], [12.949, 4.342, 6.397], [13.022, 9.872, 12.585], [12.509, 0.27, 6.171], [6.623, 0.834, 3.855], [9.208, 11.32, 5.755], [11.962, 5.836, 10.911], [10.033, 8.746, 3.92], [11.745, 1.26, 2.964], [4.42, 6.056, 9.894], [10.879, 11.967, 7.194], [11.551, 2.444, 6.253], [11.864, 8.454, 5.458], [7.708, 8.472, 3.816], [8.654, 4.566, 10.6], [7.754, 5.871, 6.674], [10.794, 13.03, 12.465], [1.288, 10.677, 7.368], [4.196, 12.067, 1.978], [7.363, 10.389, 2.373], [2.0, 9.007, 5.883], [9.175, 5.8, 12.537], [6.573, 3.658, 11.042], [2.945, 3.904, 5.201], [1.399, 11.717, 12.975], [9.381, 0.888, 10.725], [12.086, 9.977, 7.26], [7.096, 1.333, 11.144], [9.977, 0.765, 1.475], [1.377, 3.756, 8.134], [0.507, 8.915, 10.482]]}}, "run_times": ["melt and quench on a learned NEP in LAMMPS, and an anneal on PET-MAD-S 1.6, 6 runs (100 atoms): 1,115 to 1,216 s each on 4 vCPUs (AMD EPYC).", "r²SCAN+rVV10 relaxation in VASP, 6 runs (100 atoms): 193 to 532 s each on 16 vCPUs (AMD EPYC, Intel Xeon).", "r²SCAN response to a field in VASP, 4 runs (100 atoms): 856 to 1,923 s each on 16 vCPUs (AMD EPYC, Intel Xeon).", "r²SCAN+rVV10 force constants in VASP, 4 runs (100 atoms): 270 to 729 s each on 16 vCPUs (AMD EPYC, Intel Xeon).", "r²SCAN+rVV10 elastic constants in VASP, 6 runs (100 atoms): 601 to 1,059 s each on 16 vCPUs (AMD EPYC, Intel Xeon).", "HSE06 levels in VASP, 4 runs (100 atoms): 80 to 102 s each on 16 vCPUs (AMD EPYC, Intel Xeon).", "r²SCAN optical spectrum in VASP, 4 runs (100 atoms): 303 to 732 s each on 16 vCPUs (AMD EPYC)."]}